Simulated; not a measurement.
{"material": "amorphous SiO₂/largely crystalline HfO₂ with an oxide layer of 75% La and 25% Hg", "family": "dipole layers between amorphous silica and largely crystalline hafnia", "design": {"dopant": "La", "codopant": "Hg", "share": 25}, "added_cations_1e14_per_cm2": {"Hg": 1.81, "La": 5.44}, "method": "Learned potentials made this structure. NEP89 quenched the two films, and PET-MAD relaxed them, and then, with every mass set to 25 u, melted the middle of the stack at 5000 K, held it at 3200 K for 4.5 ps, cooled it to 1400 K in 9 ps and then to 100 K, and relaxed it. r²SCAN at 500 eV (PAW, Γ point, dipole correction) then relaxed it for up to 12 steps, towards 0.12 eV/Å. Atoms tagged 0 stayed where the potentials put them, and those tagged 2 moved as one body. The undoped stacks' and crystalline oxides' values were calculated beforehand in the DFT code, with the same PAW files. A threshold shift is the vacuum step of a blank, which is the same stack with a layer of HfO₂, less this stack's.", "check_against_measurements": "This method missed its check: for six elements, differences between mean shifts were 0.32 V off, where 0.25 was allowed and predicting no change gives 0.44. That supports a large change's direction, and not its size. The other quantities are unchecked. No measured shift was compared for Hg.", "limits": "There is no silicon channel, gate metal or fixed charge, and the layer was put at the interface by hand. The potentials have no explicit long-range electrostatics. PET-MAD's energies favour large dipoles more than r²SCAN's do, so it probably exaggerates differences between layers. The slab's free faces can set its gap. The melt's height is fixed by an assumed volume for each oxide, which the added thickness mostly repeats.", "note": "This is one small glass. Its step scatters from glass to glass by 0.6 to 1.2 V, depending on the layer, so only the mean of many is a prediction. A state's shares are as the DFT code divides it among the atoms, and another division would give other shares.", "zero_of_the_shifts": "The blank only adds HfO₂ to HfO₂, which should shift nothing, yet its vacuum step lies 0.26 ± 0.05 V from that of the stack with no layer, for an unknown cause. So the zero of these shifts is unsure by about that much, and those from the blank were mostly more negative than the measured ones.", "threshold_shift_of_all_cells_V": {"mean": -0.756, "standard_error": 0.068, "cells": 102, "mean_from_the_stack_with_no_layer": -0.483}, "r2SCAN": {"vacuum_step_hafnia_less_silica_eV": -1.203, "slab_gap_eV": 2.98, "highest_filled_state_shares": {"O": 0.92, "Si": 0.01, "Hf": 0.01, "La": 0.03, "Hg": 0.02}, "lowest_empty_state_shares": {"O": 0.47, "Si": 0.01, "Hf": 0.07, "La": 0.04, "Hg": 0.41}, "threshold_shift_V": -0.419, "largest_force_left_eV_per_angstrom": 1.223, "dopants": {"Hg": {"effective_coordination_number": 2.13, "oxygen_bond_angstrom": 2.054, "share_of_its_oxygens_on_Si": 0.25, "share_of_its_oxygens_on_Hf": 0.75}, "La": {"effective_coordination_number": 4.97, "oxygen_bond_angstrom": 2.401, "share_of_its_oxygens_on_Si": 0.48, "share_of_its_oxygens_on_Hf": 0.48}}, "Si_O_Si_bridges": 42, "oxygens_on_one_Si": 12, "O_O_bonds": 0}, "structure_from_the_learned_potentials": {"cell_angstrom": [10.5, 10.5, 29.0], "elements": "O Si O Si O O O Si Si Si Si O O O O O O O Si O O O O O O O O Si Si O O O Si Si Si Si O O O O O Si O Si Si O O Si O O O Si Si Si O O Si O O O O O O O O O O Si Si O O Si O O O O Hf O Hf O Hf O O O O O O O Hf O O O O Hf O Hf Hf Hf Hf Hf O O O O O O O O Hf Hf O O O O O O O O Hf Hf O O Hf O Hf O O Hf O Hf O Hf O O Hf O Hf O Hf Hf O Hf O O O La O O La O La O O O O La La O La O Hg Hg O", "tags": "1110001101110111100011001101110100101100111100011110000000010000010000011221121111111212211212212211222212111121112221121222222221121121221211221111111111111111111", "positions_angstrom": [[0.414, 7.765, 18.177], [5.46, 10.465, 12.526], [6.853, 2.342, 9.709], [8.991, 2.382, 6.171], [5.299, 9.043, 7.071], [9.316, 6.219, 5.085], [6.817, 10.442, 13.389], [10.107, 10.353, 10.445], [4.609, 7.704, 7.654], [0.592, 5.002, 10.241], [6.384, 2.599, 11.212], [2.809, 9.815, 10.394], [9.418, 9.768, 7.433], [0.987, 0.709, 10.151], [7.029, 5.431, 9.537], [6.571, 4.89, 13.673], [4.278, 5.304, 9.344], [3.86, 3.095, 7.959], [1.38, 1.75, 6.53], [6.755, 5.609, 5.078], [4.188, 10.233, 13.484], [4.512, 7.926, 9.252], [10.026, 8.776, 5.084], [5.055, 3.831, 5.819], [5.416, 3.873, 11.065], [8.89, 0.682, 9.693], [8.08, 2.36, 7.525], [6.351, 6.397, 13.085], [0.807, 6.488, 14.683], [1.672, 7.238, 13.423], [10.437, 7.407, 7.283], [7.625, 2.82, 12.167], [5.292, 5.45, 5.751], [2.692, 6.386, 6.102], [2.354, 0.455, 9.238], [8.342, 5.941, 8.711], [5.683, 6.38, 11.543], [9.763, 5.54, 9.405], [0.071, 2.704, 6.444], [8.96, 0.892, 5.467], [1.814, 4.26, 9.408], [4.065, 8.738, 10.584], [1.242, 6.36, 10.904], [2.355, 6.58, 12.081], [9.948, 10.167, 5.935], [8.339, 5.241, 7.27], [8.464, 3.611, 5.252], [7.719, 1.374, 8.798], [3.194, 5.251, 12.363], [3.329, 7.805, 11.667], [5.375, 1.492, 11.883], [4.161, 2.634, 6.437], [5.199, 0.071, 7.585], [8.218, 5.172, 5.651], [0.951, 0.298, 5.932], [2.693, 2.35, 5.765], [10.4, 7.28, 5.652], [2.547, 5.174, 7.196], [3.906, 0.121, 8.564], [10.284, 8.904, 9.638], [8.208, 7.57, 8.552], [5.4, 6.366, 7.118], [3.919, 6.022, 5.068], [6.625, 0.3, 8.293], [1.715, 1.569, 8.094], [5.358, 9.458, 11.224], [4.995, 1.237, 6.459], [9.597, 8.398, 8.283], [3.162, 4.442, 8.523], [3.12, 7.67, 6.996], [1.366, 6.71, 5.251], [5.596, 5.3, 10.35], [5.275, 4.572, 18.229], [1.778, 9.751, 23.928], [1.779, 6.253, 23.932], [1.383, 1.809, 13.418], [3.85, 4.416, 19.766], [1.777, 2.75, 23.928], [6.61, 9.949, 18.424], [3.179, 7.854, 17.747], [3.81, 0.996, 19.716], [2.931, 6.283, 19.766], [1.167, 2.748, 16.323], [2.897, 9.676, 19.692], [2.71, 4.357, 18.03], [4.184, 4.503, 21.918], [8.361, 6.564, 19.409], [9.433, 4.508, 21.917], [2.929, 8.001, 23.503], [5.798, 7.876, 18.308], [0.164, 9.78, 20.323], [9.437, 8.001, 21.919], [0.39, 5.029, 14.141], [2.926, 1.001, 23.501], [6.704, 1.003, 22.115], [1.79, 6.234, 17.936], [0.343, 9.751, 22.398], [5.594, 6.252, 22.403], [4.037, 8.055, 19.62], [9.764, 8.007, 19.753], [9.43, 1.007, 21.916], [1.458, 4.503, 22.114], [9.47, 9.755, 23.866], [9.468, 2.755, 23.868], [0.199, 6.249, 20.378], [9.471, 6.252, 23.874], [5.433, 6.186, 20.331], [0.212, 4.694, 18.227], [1.312, 2.78, 18.329], [9.498, 4.697, 19.755], [6.708, 4.504, 22.112], [5.426, 9.714, 20.209], [7.623, 1.29, 19.07], [10.36, 0.064, 14.977], [4.18, 1.002, 21.918], [7.03, 6.252, 23.931], [4.22, 9.754, 23.876], [10.338, 2.774, 20.148], [6.385, 2.741, 18.354], [8.175, 1.003, 23.5], [5.205, 0.989, 18.237], [4.22, 6.25, 23.872], [8.18, 8.002, 23.502], [1.463, 8.002, 22.112], [2.926, 4.5, 23.502], [7.027, 2.754, 23.929], [6.71, 8.001, 22.114], [5.59, 2.754, 22.402], [7.029, 9.751, 23.929], [9.433, 0.826, 19.719], [10.451, 1.135, 18.106], [5.591, 9.751, 22.403], [5.25, 2.784, 20.235], [8.456, 9.429, 19.103], [0.341, 2.753, 22.399], [7.716, 4.19, 19.003], [8.178, 4.503, 23.502], [1.455, 1.002, 22.111], [0.061, 2.014, 14.913], [0.343, 6.254, 22.402], [2.66, 2.776, 20.052], [6.549, 6.044, 18.779], [4.185, 8.008, 21.921], [4.217, 2.752, 23.87], [2.547, 9.576, 15.452], [6.578, 2.553, 14.371], [9.977, 9.993, 12.0], [6.586, 9.729, 16.491], [1.482, 9.804, 17.401], [0.074, 4.01, 11.356], [1.824, 9.948, 13.367], [5.55, 7.374, 14.077], [8.886, 2.903, 14.495], [7.886, 6.976, 12.871], [6.792, 2.767, 16.504], [4.683, 8.721, 15.617], [8.959, 4.708, 12.89], [2.616, 1.228, 18.083], [8.657, 9.027, 13.889], [1.801, 6.323, 15.953], [3.543, 3.561, 15.622], [2.282, 3.555, 12.93], [10.096, 7.528, 14.885]]}, "structure_after_r2SCAN": {"cell_angstrom": [10.5, 10.5, 29.0], "elements": "O Si O Si O O O Si Si Si Si O O O O O O O Si O O O O O O O O Si Si O O O Si Si Si Si O O O O O Si O Si Si O O Si O O O Si Si Si O O Si O O O O O O O O O O Si Si O O Si O O O O Hf O Hf O Hf O O O O O O O Hf O O O O Hf O Hf Hf Hf Hf Hf O O O O O O O O Hf Hf O O O O O O O O Hf Hf O O Hf O Hf O O Hf O Hf O Hf O O Hf O Hf O Hf Hf O Hf O O O La O O La O La O O O O La La O La O Hg Hg O", "tags": "1110001101110111100011001101110100101100111100011110000000010000010000011221121111111212211212212211222212111121112221121222222221121121221211221111111111111111111", "positions_angstrom": [[-0.23, 7.991, 17.993], [5.203, 10.504, 12.458], [6.806, 2.347, 9.702], [8.991, 2.382, 6.171], [5.299, 9.043, 7.071], [9.316, 6.219, 5.085], [6.518, 10.553, 13.385], [10.088, 10.405, 10.391], [4.609, 7.704, 7.654], [0.559, 4.956, 10.242], [6.25, 2.57, 11.169], [2.725, 9.695, 10.3], [9.418, 9.768, 7.433], [1.0, 0.722, 10.195], [7.037, 5.442, 9.578], [6.398, 4.861, 13.671], [4.272, 5.316, 9.331], [3.86, 3.095, 7.959], [1.38, 1.75, 6.53], [6.755, 5.609, 5.078], [3.878, 10.253, 13.332], [4.545, 7.897, 9.246], [10.026, 8.776, 5.084], [5.055, 3.831, 5.819], [5.371, 3.897, 11.058], [8.89, 0.74, 9.661], [8.08, 2.36, 7.525], [6.215, 6.387, 13.103], [0.606, 6.721, 14.564], [1.703, 7.365, 13.433], [10.437, 7.407, 7.283], [7.463, 2.704, 12.198], [5.292, 5.45, 5.751], [2.692, 6.386, 6.102], [2.351, 0.438, 9.215], [8.342, 5.941, 8.711], [5.597, 6.377, 11.554], [9.753, 5.547, 9.419], [0.071, 2.704, 6.444], [8.96, 0.892, 5.467], [1.812, 4.276, 9.421], [3.994, 8.667, 10.55], [1.152, 6.284, 11.012], [2.303, 6.544, 12.134], [9.948, 10.167, 5.935], [8.339, 5.241, 7.27], [8.464, 3.611, 5.252], [7.694, 1.394, 8.782], [3.041, 5.186, 12.578], [3.322, 7.648, 11.579], [5.156, 1.51, 11.777], [4.161, 2.634, 6.437], [5.199, 0.071, 7.585], [8.218, 5.172, 5.651], [0.951, 0.298, 5.932], [2.693, 2.35, 5.765], [10.4, 7.28, 5.652], [2.547, 5.174, 7.196], [3.906, 0.121, 8.564], [10.277, 8.938, 9.634], [8.208, 7.57, 8.552], [5.4, 6.366, 7.118], [3.919, 6.022, 5.068], [6.625, 0.3, 8.293], [1.715, 1.569, 8.094], [5.254, 9.442, 11.219], [4.995, 1.237, 6.459], [9.597, 8.398, 8.283], [3.162, 4.442, 8.523], [3.12, 7.67, 6.996], [1.366, 6.71, 5.251], [5.574, 5.319, 10.338], [4.683, 4.877, 18.088], [1.235, 10.017, 23.751], [1.236, 6.519, 23.756], [0.938, 1.93, 13.595], [3.324, 4.736, 19.674], [1.234, 3.016, 23.752], [6.034, 10.242, 18.254], [2.558, 8.123, 17.69], [3.233, 1.201, 19.636], [2.373, 6.559, 19.696], [1.09, 3.077, 16.197], [2.352, 9.915, 19.672], [2.114, 4.614, 18.031], [3.64, 4.769, 21.742], [7.752, 6.802, 19.338], [8.89, 4.775, 21.741], [2.386, 8.268, 23.327], [5.246, 8.16, 18.073], [-0.412, 10.07, 20.09], [8.894, 8.267, 21.742], [0.105, 5.314, 13.959], [2.382, 1.267, 23.324], [6.161, 1.27, 21.938], [1.177, 6.465, 17.908], [-0.2, 10.017, 22.222], [5.051, 6.519, 22.226], [3.493, 8.311, 19.496], [9.161, 8.278, 19.591], [8.887, 1.274, 21.739], [0.915, 4.769, 21.937], [8.926, 10.021, 23.69], [8.924, 3.021, 23.692], [-0.356, 6.493, 20.154], [8.928, 6.519, 23.698], [4.905, 6.467, 20.132], [-0.39, 4.885, 18.054], [0.803, 3.058, 18.37], [8.89, 4.964, 19.569], [6.165, 4.77, 21.936], [4.896, 9.974, 20.033], [7.076, 1.616, 18.744], [9.927, 0.15, 15.078], [3.636, 1.268, 21.742], [6.487, 6.518, 23.755], [3.677, 10.02, 23.7], [9.807, 3.028, 19.96], [5.701, 3.036, 18.233], [7.632, 1.269, 23.324], [4.597, 1.272, 18.152], [3.677, 6.516, 23.695], [7.636, 8.268, 23.326], [0.92, 8.268, 21.936], [2.383, 4.766, 23.326], [6.484, 3.021, 23.753], [6.167, 8.267, 21.938], [5.047, 3.02, 22.226], [6.486, 10.017, 23.752], [8.894, 1.107, 19.452], [9.847, 1.551, 17.782], [5.048, 10.018, 22.227], [4.767, 3.094, 20.04], [7.908, 9.73, 18.863], [-0.203, 3.019, 22.223], [7.182, 4.465, 18.554], [7.634, 4.769, 23.325], [0.911, 1.268, 21.935], [-0.307, 2.062, 15.148], [-0.201, 6.52, 22.226], [2.149, 3.023, 19.983], [5.996, 6.335, 18.552], [3.642, 8.274, 21.745], [3.674, 3.018, 23.694], [2.23, 9.858, 15.389], [6.448, 2.484, 14.306], [9.828, 10.058, 11.943], [5.924, 10.13, 16.323], [0.926, 9.935, 17.232], [-0.007, 3.919, 11.304], [1.488, 10.038, 13.298], [5.492, 7.436, 14.088], [8.597, 3.078, 14.68], [7.772, 6.909, 12.861], [5.216, 2.962, 16.205], [4.268, 8.776, 15.505], [8.786, 4.699, 12.73], [1.978, 1.445, 18.042], [8.362, 9.058, 13.661], [1.369, 6.521, 15.959], [3.192, 2.816, 16.113], [1.879, 3.609, 13.002], [10.026, 7.914, 14.655]]}, "run_times": ["melt and quench of 2 cells with the learned potential PET-MAD, 64 runs (163 atoms): 2,840 to 6,545 s each on 4 vCPUs (AMD EPYC, Intel Xeon).", "r²SCAN relaxation, 112 runs (163 atoms): 130 to 1,193 s each on 16 vCPUs (AMD EPYC, Intel Xeon).", "HSE06 single point, 4 runs (163 atoms): 837 to 1,008 s each on 16 vCPUs (Intel Xeon)."]}